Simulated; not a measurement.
{"property": "formation energy and charge levels of a defect in a 2D semiconductor or insulator", "host": "monolayer WSe₂ (2H) under 2% biaxial compression", "formula": "WSe2", "defect": "As on a site of Se", "symbol": "As_Se", "series": ["Atoms on a site of Se, in monolayer WSe₂ under 2% biaxial compression, with what is put in changing", "As_Se in monolayer WSe₂, with the biaxial strain changing"], "method": "Plane-wave PAW DFT in our DFT code, on a free-standing monolayer that repeats only in its plane, with no symmetry and no vibrations. r²SCAN+rVV10 made 52 rough relaxations in a cell of 48 sites at one k-point, from different sites, remade bonds, random moves and net spins, and from the lowest neutral shapes among 120 relaxations in a learned potential. The search had no starts from the learned potential PET-MAD. In 3,051 other cases its starts gave a neutral form over 0.1 eV (4% of a typical gap) below the other first starts' in 1.0%, and such a form of another defect in 2.4%. That test covered only neutral states. r²SCAN+rVV10 relaxed the lowest few at each charge in the main cell of 108 sites at Γ, and HSE06, which has no dispersion here, relaxed the lowest few of those, and each charge's shape at the next. r²SCAN+rVV10 also tried HSE06's lowest. rev-vdW-DF2 relaxed only r²SCAN+rVV10's lowest, or failing that HSE06's. Each of these three functionals has its own lattice, which is strained and held. Forces were brought under 0.025 eV/Å. The charges from −2 to +2 were tried. The screened hybrid is a single point on HSE06's structure. It is r²SCAN with a share of exact exchange that follows the sheet's calculated screening, from 7% at short range to 100% at long range. Spin–orbit coupling is only in the values that name it, which are single points with any moment along the normal. Each listed charge's lowest state in the main cell was tested by our DFT code's search for lower electronic states. A charged cell is corrected to a lone defect by our own form of the dielectric-slab correction (after Komsa and others, Phys. Rev. X 4, 031044), with r²SCAN+rVV10's static polarisabilities and the far atoms' potentials.", "lab_check_and_known_error": "This kind missed its lab check for levels, sites and ionisation energies, and passed it for the type of doping. The levels were measured by tunnelling in Mo and W dichalcogenides on substrates, while these sheets are free, and are themselves uncertain by 0.1 to 0.35 eV. With spin–orbit shifts added, HSE06's one-electron levels missed 21 measured depths by 0.30 eV on average (14% of the gap, against a mark of 10%), mostly by being shallower, and ordered 87% of clearly different pairs rightly. Its charge transition levels missed 12 by 0.29 eV (15%), the screened hybrid's by 0.27 (14%), and both ordered only 55% rightly. HSE06 had the measured type of doping in 24 of 26 cases, and the site, shape or spin in 10 of 14, some of them measured on thicker crystals, and two hosts' ionisation energies missed by 3% on average. Before doubtful measurements were set aside those were 25 of 29, 10 of 15 and, for three hosts, 6%. No formation energy was checked against a measurement. In r²SCAN+rVV10, and mostly in Mo and W dichalcogenides, a cell about twice as large moved formation energies and levels by 0.02 eV on average (under 1% of the mean energy or gap), though a shallow carrier's can move by 0.2. In that functional VASP repeated 49 formation energies to 0.02 eV on average (0.7% of their mean size), and 99 levels to under 0.01 eV (0.3% of the gap). In 59 cases from across this kind, a search with three times the starts found an HSE06 state that was over 0.1 eV lower (4% of a typical gap) at 10 of 195 charges, by up to 0.85 eV, though at none in a Mo or W dichalcogenide.", "definitions": "A defect counts as named while its guests stay near their sites and no other atom leaves its own by most of a bond. Other defects of the same atoms, such as swaps, weren't searched in full. Charge transition levels are thermodynamic, between the lowest shapes and spins found at each charge, and include the weakly screened energy of charging a sheet in vacuum. Of the band gaps, only the screened hybrid's and G₀W₀'s have that energy too, so a level just beyond another method's edge (a negative depth) can be inside a free sheet's gap. The screened hybrid's depths can be a few tenths of an eV too large, as its gap is mostly wider than G₀W₀'s and lacks spin–orbit coupling. A substrate or a dielectric would narrow the gap, and make donors and acceptors shallower. A carrier spreads over the cell if its mean weight on the outer half of the atoms is over 60% of that on all. A charge that is only such a carrier isn't counted, and a method that doesn't hold a charge has no value for its levels. A defect that is positive at mid-gap acts as a donor, and one that is negative as an acceptor, while a neutral one may still be a deep trap. There two charges are given where a level lies within 0.1 eV, and a neutral defect's spread carrier counts as given up. The screening length is 2π times the in-plane polarisability. One-electron levels are Kohn–Sham eigenvalues above that method's valence band, aligned by the far atoms with no charge correction. They're among the ten bands on either side of the last filled one, less those that spread over the cell. Without spin or spin–orbit coupling each holds two electrons. HSE06's solid reservoirs have r²SCAN+rVV10's cells, which are scaled to its own minimum unless they hold layers, chains or molecules. In a limit that is rich in one of the host's elements, the monolayer sets the other's, and no further compound is considered. A method in which the monolayer is unstable against its elements has no such limits. Heights count from the bent sheet, and nearest atoms are in Å from the defect's middle, with z along the normal. Moments are Hirshfeld's. A small v is a vacancy.", "notes": ["As_Se(+1) has another spin within 0.05 eV in HSE06, so its spin is undecided.", "At the charge +2, r²SCAN+rVV10 didn't hold a further hole at the defect.", "At the charge -2, r²SCAN+rVV10 didn't hold a further electron at the defect.", "In the screened hybrid the charge +1 is stable over less than 0.15 eV, which is within the method's error."], "host_values": {"lattice_constants_Å": {"HSE06": [3.221], "r²SCAN+rVV10": [3.233], "rev-vdW-DF2": [3.238]}, "bonds_in_HSE06_Å": {"W–Se": [2.51]}, "band_gap_eV": {"HSE06": 2.15, "screened hybrid": 2.67, "r²SCAN+rVV10": 1.77, "rev-vdW-DF2": 1.55, "r²SCAN+rVV10 with spin–orbit coupling": 1.42}, "valence_band_from_the_vacuum_eV": {"HSE06": -5.4, "screened hybrid": -5.7, "r²SCAN+rVV10": -5.26, "rev-vdW-DF2": -5.24, "r²SCAN+rVV10 with spin–orbit coupling": -5.03}, "static_screening_length_in_r²SCAN+rVV10_Å": 43.5, "formation_energy_eV_per_formula_unit": {"HSE06": -1.9, "r²SCAN+rVV10": -1.58, "rev-vdW-DF2": -1.44}}, "formation_energy_when_neutral_eV": {"from solid As (R-3m) and solid Se (P3_121)": {"HSE06": 1.82, "r²SCAN+rVV10": 1.73, "rev-vdW-DF2": 1.6}, "on the two limits": "They are lower bounds, since a guest's own compounds with the host's elements may form first, which can raise them by several eV.", "W-rich, with As from solid As (R-3m)": {"HSE06": 0.86, "r²SCAN+rVV10": 0.93, "rev-vdW-DF2": 0.88}, "Se-rich, with As from solid As (R-3m)": {"HSE06": 1.82, "r²SCAN+rVV10": 1.73, "rev-vdW-DF2": 1.6}}, "charge_with_the_Fermi_level_at_mid_gap": {"HSE06": "-1", "screened hybrid": "-1", "r²SCAN+rVV10": "-1", "rev-vdW-DF2": "-1"}, "charges_stable_within_the_gap": {"HSE06": [0, -1], "screened hybrid": [1, 0, -1]}, "charge_transition_levels": [{"transition": "(+1/0)", "caution": "Some of these results are doubtful; see the notes after them.", "from_the_vacuum_eV": {"HSE06": -5.61, "screened hybrid": -5.6}, "above_the_valence_band_eV": {"HSE06": -0.21, "screened hybrid": 0.09}, "below_the_conduction_band_eV": {"HSE06": 2.36, "screened hybrid": 2.57}, "notes_on_the_results": {"caution": ["The defect overlaps its images, so this value depends on the cell's size."]}}, {"transition": "(0/-1)", "caution": "Some of these results are doubtful; see the notes after them.", "from_the_vacuum_eV": {"HSE06": -4.85, "screened hybrid": -4.85, "r²SCAN+rVV10": -4.8, "rev-vdW-DF2": -4.78, "r²SCAN+rVV10 with spin–orbit coupling": -4.61}, "above_the_valence_band_eV": {"HSE06": 0.55, "screened hybrid": 0.85, "r²SCAN+rVV10": 0.47, "rev-vdW-DF2": 0.45, "r²SCAN+rVV10 with spin–orbit coupling": 0.41}, "below_the_conduction_band_eV": {"HSE06": 1.6, "screened hybrid": 1.82, "r²SCAN+rVV10": 1.3, "rev-vdW-DF2": 1.09, "r²SCAN+rVV10 with spin–orbit coupling": 1.01}, "notes_on_the_results": {"caution": ["In r²SCAN+rVV10 with spin–orbit coupling a carrier spreads over the cell, unlike in HSE06."]}}], "agreement_of_the_methods": "HSE06, r²SCAN+rVV10 and rev-vdW-DF2 agree on the sign of the formation energy from the elements, and span 0.22 eV, or 12% of the largest. HSE06, screened hybrid, r²SCAN+rVV10 and rev-vdW-DF2 agree on its charge at mid-gap. From the vacuum, the 2 functionals' (+1/0) levels span 0.01 eV, or 0% of HSE06's gap. From the vacuum, the 4 functionals' (0/-1) levels span 0.07 eV, or 3% of HSE06's gap.", "states": [{"charge": 1, "method": "HSE06", "net_spin_μB": 2, "structure": "One As lies 0.10 Å outwards from a site of Se, with 3 W at 2.55 Å.", "largest_moments_μB": ["W 0.14", "W 0.13", "As 0.12", "W 0.11", "W 0.09", "W 0.09", "W 0.08"], "Bader_charges_e": ["As -0.32"], "one_electron_levels_in_the_gap_eV": {"HSE06": ["0.24: down, empty, 66% on W, 28% on Se, 5% on As", "0.27: down, empty, 64% on W, 29% on Se, 7% on As"]}, "charge_correction_eV": 0.7, "nearest_atoms": ["As 0.00 0.00 1.76", "W 0.00 -1.81 -0.03", "W -1.56 0.91 -0.04", "W 1.56 0.91 -0.04", "Se 3.19 0.01 1.66", "Se -3.19 0.01 1.66", "Se -1.60 2.77 1.66", "Se 1.59 -2.77 1.66", "Se 1.60 2.77 1.66", "Se -1.59 -2.77 1.66", "Se 0.00 0.00 -1.76"], "next_states_found": [{"higher_by_eV": {"HSE06": 0.02}, "net_spin_μB": 0, "structure": "One As lies 0.08 Å outwards from a site of Se, with 3 W at 2.53 and 2.56 (×2) Å."}]}, {"charge": 0, "method": "HSE06", "net_spin_μB": 1, "structure": "One As lies 0.07 Å outwards from a site of Se, with 3 W at 2.53 and 2.56 (×2) Å.", "largest_moments_μB": ["W 0.13", "W 0.13", "As 0.09", "W 0.06", "W 0.06"], "Bader_charges_e": ["As -0.36"], "one_electron_levels_in_the_gap_eV": {"HSE06": ["0.36: down, empty, 61% on W, 30% on Se, 9% on As"], "r²SCAN+rVV10 with spin–orbit coupling": []}, "nearest_atoms": ["As 0.00 0.00 1.74", "W 0.00 -1.83 -0.01", "W 1.57 0.96 -0.04", "W -1.57 0.96 -0.04", "Se 3.19 0.02 1.65", "Se -3.19 0.02 1.65", "Se 1.60 -2.77 1.67", "Se -1.60 -2.77 1.67", "Se -1.60 2.79 1.67", "Se 1.60 2.79 1.67", "Se 0.00 0.01 -1.73"]}, {"charge": -1, "method": "HSE06", "net_spin_μB": 0, "structure": "One As lies 0.05 Å outwards from a site of Se, with 3 W at 2.54 Å.", "Bader_charges_e": ["As -0.42"], "one_electron_levels_in_the_gap_eV": {"HSE06": [], "r²SCAN+rVV10 with spin–orbit coupling": []}, "charge_correction_eV": 0.79, "nearest_atoms": ["As 0.00 0.00 1.72", "W 0.00 -1.84 -0.02", "W -1.60 0.92 -0.02", "W 1.60 0.92 -0.02", "Se -1.60 2.77 1.67", "Se 1.60 -2.77 1.67", "Se 3.20 0.00 1.67", "Se -3.20 0.00 1.67", "Se -1.60 -2.77 1.67", "Se 1.60 2.77 1.67", "Se 0.00 0.00 -1.72"]}], "run_times": ["r²SCAN+rVV10 single point in our DFT code (48 atoms): 22 s on 4 vCPUs (AMD EPYC).", "r²SCAN+rVV10 rough relaxations of the search, up to eight in turn, in our DFT code, 14 runs (48 atoms): 35 to 1,282 s each on 4 vCPUs (AMD EPYC 9755).", "relaxations with a learned potential, and not DFT (48 atoms): 7 s on one shared H100.", "r²SCAN+rVV10 single point in our DFT code, 4 runs (108 atoms): 74 to 149 s each on 16 vCPUs (AMD EPYC 9755, Intel Xeon, Intel Xeon 6975P-C).", "r²SCAN+rVV10 relaxation in our DFT code, 8 runs (108 atoms): 93 to 347 s each on 16 vCPUs (AMD EPYC 9755, Intel Xeon 6975P-C).", "HSE06 single point in our DFT code (108 atoms): 206 s on 16 vCPUs (Intel Xeon).", "HSE06 relaxation in our DFT code, 4 runs (108 atoms): 14 to 27 s each on one H100.", "HSE06 search for a lower electronic state in our DFT code, 4 runs (108 atoms): 43 to 150 s each on one H100.", "screened hybrid single point in our DFT code (108 atoms): 26 s on one H100.", "screened hybrid single point with a search for a lower electronic state in our DFT code, 3 runs (108 atoms): 46 to 132 s each on one H100.", "rev-vdW-DF2 single point in our DFT code (108 atoms): 39 s on 16 vCPUs (Intel Xeon).", "rev-vdW-DF2 relaxation with a search for a lower electronic state in our DFT code, 3 runs (108 atoms): 197 to 379 s each on 16 vCPUs (AMD EPYC 9755).", "r²SCAN+rVV10 search for a lower electronic state in our DFT code, 2 runs (108 atoms): 444 to 721 s each on 16 vCPUs (AMD EPYC 9755).", "r²SCAN+rVV10 spin–orbit single point in our DFT code (108 atoms): 21 s on one H100.", "r²SCAN+rVV10 spin–orbit single point with a search for a lower electronic state in our DFT code, 2 runs (108 atoms): 23 to 44 s each on one H100."]}